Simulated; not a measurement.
{"formula": "BaAuSn4", "space_group": "Cmcm", "property": "optical response and colour of a metal", "method": {"name": "r²SCAN", "program": "dft", "known_error": "In our tests on 21 metals, its reflectance near 633 nm missed the measured one by 4 percentage points in the median, but by 19 to 28 in copper, TiN and AuAl₂, and in an earlier test by 38 in VN."}, "notes": ["The spectrum is that of independent particles, without local fields or spin–orbit coupling. The free electrons' damping isn't calculated, but taken as 0.1 eV. The transitions between bands are smeared by 0.1 eV, and their lifetimes, which would smooth peaks and dips, are left out.", "A reflectance is a flat surface's at normal incidence, and the colour is that of its mirror reflection in daylight. They and ε are means over polarisations. The film is free-standing and has that mean ε, and the sunlight is AM1.5G. The sphere is far smaller than the wavelength, and a value for a range is a mean over photon energy. The dip is the lowest clear local minimum from 390 to 750 nm, and its place is only rough.", "The lowest plasmon is taken as the first energy at which ε₁ rises through zero with an ε₂ under 2, or under 5 if that zero is sharp. The strongest peak of energy loss can lie far higher. Over 8 eV ε₁ often grazes zero, so the plasmon can be many eV wide, and another zero could have counted. Its energy hasn't been tested against measurement.", "The remaining notes are on the crystal's structure and ground state.", "r²SCAN puts grey tin, the reference for Sn, about 0.1 eV per atom too far below white tin, the metal (against the real difference in Mehl et al., arXiv:2010.07168). So a metal's formation energy can be about 0.1 eV too high for each Sn atom, as our fit to measured intermetallics also finds, with a wide scatter. That changes its energy above the hull only where elemental Sn is a competing phase."], "caution": "The crystal's structure or ground state is in some doubt; see the notes after the results.", "values": {"unscreened_plasma_energy_of_free_electrons_eV": 4.39, "least_unscreened_plasma_energy_over_polarisations_eV": 2.57, "polarisation_of_plasmon_and_onset": "along a", "lowest_plasmon_eV": 11.67, "interband_onset_eV": null, "reflectance_percent": {"450 nm": 65, "550 nm": 65, "633 nm": 63, "650 nm": 62}, "permittivity_at_633_nm": {"ε1": -5.2, "ε2": 26}, "dip_in_reflectance": {"wavelength_nm": 660, "reflectance_percent": 62}, "interband_ε2": {"0.5 eV": 63, "0.75 eV": 48, "1 eV": 41, "1.25 eV": 33, "1.5 eV": 31, "2 eV": 26, "3 eV": 12, "5 eV": 4.3}, "plasmonic_quality_−ε1/ε2_at_633_nm": 0.19, "colour_CIELAB": {"L*": 84, "a*": -2, "b*": 0, "C*": 2}, "sunlight_absorbed_by_an_opaque_piece_percent": 34, "daylight_through_a_10_nm_film_percent": 17, "width_of_hyperbolic_range_eV": 0.0, "absorption_of_a_small_sphere_in_water_um2_per_um3": {"400 to 700 nm": 13, "700 to 1350 nm": 3.8}, "mean_interband_ε2_from_800_to_2500_nm": 41}, "structure": {"cell": {"a": 4.569, "b": 21.995, "c": 6.904}, "sites": [["Ba", "4c", 0, 0.392, 0.25], ["Au", "4c", 0, 0.6918, 0.25], ["Sn", "4a", 0, 0, 0], ["Sn", "4c", 0, 0.564, 0.25], ["Sn", "8f", 0, 0.1983, 0.0123]], "relaxed_in": "r²SCAN", "starting_structure": "a calculated one from the Alexandria database"}, "ground_state": {"method": "r²SCAN", "program": "dft", "energy_above_hull_meV_per_atom": 128, "magnetic_order": "none"}, "notes_on_the_results": {"notes": ["The free electrons' plasma energy is 4.39 eV (5.3 along a, 2.6 along b and 4.8 along c). The plasmon is given for light polarised along a, where the crystal conducts best. With the transitions between bands, the lowest plasmon lies at 11.67 eV, where that polarisation's ε₁ rises through zero and ε₂, with the free electrons' part, is 0.55.", "For light polarised along a, the ε₂ of the transitions between bands is already over 1 at 0.3 eV, the lowest energy that is looked at, so no onset is given. A clear window, in which it stays under 1 just above the plasmon, is looked for only where the plasmon lies under 5 eV.", "At 633 nm, by axis, ε is −5.9 + 23i along a, 4.4 + 30i along b and −14 + 26i along c. Depending on the polarisation, it reflects 61% along a, 58% along b and 69% along c, a contrast of 11 points.", "The absorption of a small sphere of it in water has no strong, clear peak between 0.5 and 5 eV, but rises to 121 μm² per μm³ by 5 eV. The sphere's plasmon needs ε₁ near −3.5 and a small ε₂.", "From 0.56 eV to 2.11 eV, ε₁ is negative for one polarisation and positive for another. But to count as hyperbolic it has to be larger in size than ε₂ in both, and no such range is 0.05 eV wide. Within that stretch it comes nearest at 1.40 eV, where ε is −19 + 28i along a, 17 + 26i along b and −9.9 + 38i along c.", "The remaining notes are on the crystal's structure and ground state.", "The crystal's relaxation moved far from the starting structure."]}, "run_times": {"this_property": ["r²SCAN single point with independent-particle optics (12 atoms, 160 k-points, 80-point k-mesh for the optics, 191 bands, k·p interpolation between the k-points): 4.8 min on 4 vCPUs (Intel Xeon)."]}}